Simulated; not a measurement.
{"formula": "PdF4", "space_group": "P2/c", "property": "refractive index and optical absorption", "method": {"name": "r²SCAN+rVV10 by independent particles, moved to HSE06's gap, without excitons, local fields, phonons or spin–orbit coupling", "program": "dft", "known_error": "In our tests on 54 crystals with direct gaps over 1.2 eV, it missed the refractive index measured below the gap by 3% on average, while Abbe numbers were about a quarter too high, and absorption near the edge was often only half the measured."}, "notes": ["If this gap lies between the filled and the empty d levels of Pd, excitations within that shell can absorb light far below it.", "The onsets share the error of HSE06's gap. We have no test on such crystals, and in our tests on nine compounds of Pd, Pt or Ir without moments, none an oxide, fluoride or chloride, HSE06 missed the measured gap by 0.3 eV on average, either way.", "Coordinates of k are in the reciprocal axes of the conventional cell.", "The remaining notes are on the crystal's structure and ground state.", "In our tests on compounds of Rh, Ir, Pd, Pt or Au with oxygen or a halogen, the gap in r²SCAN+rVV10 was typically 30 to 50% narrower than HSE06's, which may itself be too wide."], "caution": "Some of these results are doubtful; see the notes after them.", "values": {"refractive_index_at_long_wavelengths": 1.87, "electronic_permittivity": 3.49, "refractive_index_at_589_nm": 1.93, "refractive_index_at_589_nm_by_polarisation": {"at 23° from a": 1.83, "along b": 1.92, "at 21° from c": 2.03}, "birefringence_at_long_wavelengths": 0.179, "birefringence_at_589_nm": 0.2, "abbe_number": 18, "onset_of_direct_absorption_at_1_per_μm_eV": 3.34, "onset_above_band_gap_eV": 0.24, "onset_of_direct_absorption_at_10_per_μm_eV": 3.94, "direct_absorption_at_589_nm_per_μm": 0, "efficiency_of_an_ideal_solar_cell_0.5_μm_thick_by_direct_absorption_percent": 1.8}, "structure": {"cell": {"a": 4.567, "b": 5.453, "c": 5.254, "beta": 92.02}, "sites": [["Pd", "2e", 0, 0.1366, 0.25], ["F", "4g", 0.2324, 0.1222, 0.5679], ["F", "4g", 0.2369, 0.3652, 0.0996]], "relaxed_in": "r²SCAN+rVV10", "starting_structure": "a calculated one from the Alexandria database"}, "ground_state": {"method": "r²SCAN+rVV10", "program": "dft", "energy_above_hull_meV_per_atom": 60, "magnetic_order": "none"}, "notes_on_the_results": {"notes": ["Every transition is moved up by 1.78 eV, which makes the least direct gap 3.31 eV, as in HSE06. The band gap in HSE06 is 3.11 eV, and without phonons nothing is absorbed between the two.", "The transition across r²SCAN+rVV10's least direct gap, at a point near k = (0.44, 0.5, −0.25), is forbidden or nearly so: its Kane energy 2|p|²/m is under 0.01 eV. No transition at that point up to 3.0 eV higher has a mean Kane energy of 1 eV.", "Some polarisation reaches 1 per μm at 3.31 eV, and at 3.42 eV all of them do, a spread of 0.10 eV. The first polarisation lies along b and the last at 6° from c, 90° apart.", "Up to 10 eV, the mean ε₂, smoothed by 0.1 eV, has peaks of 1.1 at 4.0 eV, 1.9 at 5.5 eV and 16 at 7.1 eV.", "Sunlight (AM1.5G) offers 1.3 mA/cm² above the band gap of 3.11 eV, of which a film 500 nm thick on a mirror, with no reflection at its front, absorbs 0.7 by direct transitions. With only the radiative loss of a perfect absorber with that gap, a film's efficiency would be 1.8%. That is as uncertain as the absorption near the edge.", "The shift exceeds the gap that it corrects, so the strength of the absorption near the edge is uncertain. Local fields would lower the index and the absorption most for light polarised perpendicular to its chains.", "The remaining notes are on the crystal's structure and ground state.", "The crystal lies 60 meV per atom above another structure of this formula, one from the Materials Project in space group I4_1md."]}, "run_times": {"this_property": ["HSE06 single point with band energies (10 atoms, 108 k-points, bands at 8 k-points): 28 s on 16 vCPUs (Intel Xeon).", "r²SCAN+rVV10 single point with independent-particle optics (10 atoms, 120 k-points, 60-point k-mesh for the optics, 86 bands, k·p interpolation between the k-points): 38 s on 4 vCPUs (Intel Xeon).", "r²SCAN+rVV10 single point with independent-particle optics (10 atoms, 120 k-points, 1 k-point for the optics, 25 empty bands): 23 s on 4 vCPUs (Intel Xeon).", "Together these used 12 vCPU-minutes."]}}